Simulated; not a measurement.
{"formula": "C7H11Cl4N2Sb", "space_group": "C2/c", "property": "band gap under pressure", "method": {"name": "r²SCAN+rVV10, from cells of slightly less and more volume with the shape and atoms relaxed, at 0 K", "program": "dft", "known_error": "In our tests of r²SCAN on nine mostly stiff crystals without moments, the gap's dE/d ln V was on average 1.0 eV from the measured one and its dE/dP 7 meV per GPa, though a soft crystal's error per GPa can be many times that."}, "notes": ["Its molecules, chains or layers are only weakly bound to one another, so the modulus, and any slope per GPa, is rough.", "The slopes leave out spin–orbit coupling, which can change them.", "The remaining notes are on the crystal's structure and ground state.", "The gap in r²SCAN+rVV10 is typically 20 to 30% too narrow, by our tests."], "values": {"gap_slope_with_pressure_meV_per_GPa": -110, "gap_slope_with_log_volume_eV": 1.55, "least_direct_gap_slope_with_log_volume_eV": 1.52, "hydrostatic_bulk_modulus_GPa": 14.0}, "structure": {"cell": {"a": 13.503, "b": 14.91, "c": 7.279, "beta": 123.43}, "sites": [["N", "4e", 0, 0.1267, 0.25], ["N", "4e", 0, 0.8514, 0.25], ["H", "4e", 0, 0.1951, 0.25], ["H", "8f", 0.0887, 0.2691, 0.7993], ["H", "8f", 0.1246, 0.1855, 0.6732], ["H", "8f", 0.1702, 0.1231, 0.3162], ["H", "8f", 0.1788, 0.0414, 0.8185], ["H", "8f", 0.1823, 0.1786, 0.9582], ["Sb", "4e", 0, 0.4315, 0.25], ["C", "4e", 0, 0.9412, 0.25], ["C", "8f", 0.0967, 0.0824, 0.2873], ["C", "8f", 0.0996, 0.009, 0.7884], ["C", "8f", 0.1048, 0.198, 0.7978], ["Cl", "8f", 0.1275, 0.3156, 0.2415], ["Cl", "8f", 0.1407, 0.4317, 0.6867]], "relaxed_in": "r²SCAN+rVV10", "starting_structure": "a measured one from the Crystallography Open Database"}, "ground_state": {"method": "r²SCAN+rVV10", "program": "dft", "energy_above_hull_meV_per_atom": 148, "band_gap_eV": 3.36, "band_gap_with_spin_orbit_eV": 3.35, "magnetic_order": "none"}, "notes_on_the_results": {"notes": ["With 2% less and more volume (steps of 0.02 in ln V), and the shape and atoms relaxed, the pressure changes by +0.30 and −0.26 GPa, which is a bulk modulus of 14.0 GPa. Each 1% of volume changes a by 0.40%, b by 0.11% and c by 0.55%, and the angles too.", "The r²SCAN+rVV10 gap changes by −32 meV when squeezed and by +30 meV when stretched, so dE/d ln V is 1.55 eV and dE/dP is −110.3 meV per GPa.", "The least direct gap changes by −32 meV when squeezed and by +29 meV when stretched, so its dE/d ln V is 1.52 eV and its dE/dP is −108.3 meV per GPa.", "The remaining notes are on the crystal's structure and ground state.", "Its volume ends 6% smaller than in the measured structure from which it began. The calculation leaves out thermal and zero-point expansion."]}, "run_times": {"this_property": ["r²SCAN+rVV10 relaxation in a fixed cell, 9 runs (50 atoms, 75 k-points): from 22 s (2 steps) to 1.9 min (9 steps) on 16 vCPUs (Intel Xeon), summing to 9.4 min.", "r²SCAN+rVV10 single point with band energies, 3 runs (50 atoms, 18 k-points, bands at 43 k-points): 25 to 29 s each on 16 vCPUs (Intel Xeon), summing to 82 s.", "Together these used 2.9 vCPU-hours."]}}